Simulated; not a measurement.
{"formula": "NaYbP2O7", "space_group": "P2_1/c", "property": "relaxed structure and formation energy", "method": {"name": "r²SCAN", "program": "our DFT code", "known_error": "On oxides and halides in our tests, it missed measured formation enthalpies by 0.07 eV per atom and volumes by 1% on average. Its competing phases and elements may have used any of our builds. Put on one zero, their energies agreed within 0.13 meV per atom in nine of ten, but about one magnetic run in fifty ended in another state."}, "notes": ["The values with spin–orbit coupling rest on a further run, with no atom moved and the spins started along c. All the others leave it out. In our tests on six compounds, our DFT code and VASP differed by 0.01 eV per atom on average in the coupling's effect on the formation energy.", "The hull is built from a list of measured and predicted phases of these elements, in the same method. Most of those were relaxed by a learned potential and then loosely by DFT, which in a few left the potential's cell as it was.", "A label such as P1 counts that element's sites, in the structure's order.", "The formation energy is relative to bcc Na, fcc Yb, black P (measured enthalpies usually start from red P or else from white P, which lies higher) and O₂ molecules.", "Our list of phases has no other structure of this formula, so none was compared.", "r²SCAN binds trivalent Yb too weakly, by about 0.6 eV for each Yb atom beyond its usual error, and divalent YbCl₂ by 0.4, in our tests against measurement. It also puts Yb's filled 4f levels too high, which narrows the gap of a compound of divalent Yb or closes it.", "Beside the open 4f shell of trivalent Ce, Eu or Yb, the gap in r²SCAN usually opens at the 4f levels, and was 4 to 8 times too narrow in our tests on five oxides.", "With spin–orbit coupling a gap in r²SCAN is usually too narrow, so it needn't be nearer the real one than the gap without.", "r²SCAN can choose the wrong magnetic order, or give one to a crystal that really has none."], "caution": "Some of these results are doubtful; see the notes after them.", "values": {"formation_energy_eV_per_atom": -2.769, "energy_above_hull_meV_per_atom": 4, "cohesive_energy_eV_per_atom": 5.47, "band_gap_eV": 1.05, "gap_is_direct": true, "least_direct_gap_eV": 1.05, "density_g_per_cm3": 4.09, "volume_Å3_per_atom": 13.67, "magnetic_order": "ferromagnetic", "kind_of_order_is_decided_in_this_method": false, "net_moment_μB_per_formula_unit": 1.0, "formation_energy_with_spin_orbit_eV_per_atom": -2.78, "band_gap_with_spin_orbit_eV": 0.86, "dimensions_of_bonding": 3, "is_polar": false, "nearest_neighbours_Å": {"P–O": 1.5, "Yb–O": 2.14, "Na–O": 2.44}, "neighbours": {"Na": "9 O (6 at 2.44 to 2.68 and 3 at 3.01 to 3.20 Å) [1 more O at 3.31 Å]", "Yb": "6 O at 2.14 to 2.25 Å [YbO₆ octahedron, angles 79 to 104°]", "P1 and P2": "4 O at 1.50 to 1.61 Å", "O1": "1 P at 1.52 Å, 1 Yb at 2.24 Å and 2 Na at 2.46 and 3.01 Å", "O2": "1 P at 1.53 Å, 1 Yb at 2.24 Å and 1 Na at 2.45 Å", "O3 and O5": "1 P at 1.52 to 1.53 Å, 1 Yb at 2.24 to 2.25 Å and 2 Na at 2.44 to 2.68 Å", "O4": "1 P at 1.51 Å, 1 Yb at 2.19 Å and 1 Na at 3.20 Å", "O6": "2 P at 1.61 Å (126° apart)", "O7": "1 P at 1.50 Å and 1 Yb at 2.14 Å"}, "shortest_distances_of_other_pairs_Å": {"Na–P": 3.15, "Na–Na": 3.45, "Na–Yb": 3.53}, "lowest_mixture_of_other_formulas": [{"formula": "YbPO4", "space_group": "I4_1/amd", "share_of_atoms": 0.545, "formation_energy_eV_per_atom": -3.079, "structure_is_from": "the Materials Project"}, {"formula": "NaPO3", "space_group": "P-1", "share_of_atoms": 0.455, "formation_energy_eV_per_atom": -2.407, "structure_is_from": "the Materials Project"}], "energy_above_that_mixture_meV_per_atom": 4}, "measured": ["Measured at an unlisted temperature: a = 9.021 Å, b = 5.357 Å, c = 13.862 Å and β = 116.14° (Zeitschrift für Kristallographie - New Crystal Structures 219, 353, 2004; COD 8100233). The relaxed volume is the same. In the measured cell, the relaxed fractional coordinates put every atom within 0.07 Å of its measured place.", "Measured: volume 13.67 Å³/atom (293 K, diffraction)."], "structure": {"cell": {"a": 9.04, "b": 5.336, "c": 13.922, "beta": 116.39}, "sites": [["Na", "4e", 0.0548, 0.225, 0.1939], ["Yb", "4e", 0.2456, 0.237, 0.9766], ["P", "4e", 0.188, 0.7177, 0.118], ["P", "4e", 0.3168, 0.7497, 0.8467], ["O", "4e", 0.0285, 0.7019, 0.621], ["O", "4e", 0.1893, 0.063, 0.5976], ["O", "4e", 0.2098, 0.5336, 0.8528], ["O", "4e", 0.2311, 0.6289, 0.543], ["O", "4e", 0.2297, 0.5016, 0.3397], ["O", "4e", 0.3314, 0.7208, 0.7362], ["O", "4e", 0.4912, 0.738, 0.9336]], "relaxed_in": "r²SCAN", "before_relaxation": {"source": "a measured one from the Crystallography Open Database", "space_group": "P2_1/c", "cell": {"a": 9.021, "b": 5.357, "c": 13.862, "beta": 116.14}, "sites": [["Na", "4e", 0.0547, 0.228, 0.1931], ["Yb", "4e", 0.2458, 0.2362, 0.9764], ["P", "4e", 0.1862, 0.7176, 0.118], ["P", "4e", 0.318, 0.7488, 0.8464], ["O", "4e", 0.0282, 0.7091, 0.6231], ["O", "4e", 0.1899, 0.0593, 0.5968], ["O", "4e", 0.2147, 0.5307, 0.8542], ["O", "4e", 0.2239, 0.6251, 0.5422], ["O", "4e", 0.2314, 0.5059, 0.3406], ["O", "4e", 0.3301, 0.7207, 0.7353], ["O", "4e", 0.4906, 0.7413, 0.931]]}}, "notes_on_the_results": {"notes": ["DFT reaches this structure both by itself and after a learned potential has taken the relaxation's first steps. No distortion of lower symmetry was looked for, except any that an order of spins or orbitals brings, so the crystal may be unstable against one.", "Another state ties with parallel spins, which are shown by convention.", "The lowest orders that were compared lie within 1 meV per magnetic atom of each other, so in this method the crystal would order only below about 10 K, if at all, unless other pairs of spins couple more strongly.", "Through its 9 O, Na shares faces with 2 Na and 2 Yb, edges with 1 Yb and 2 P, and corners with 2 Na, 1 Yb and 5 P. Through its 6 O, Yb shares faces with 2 Na, an edge with 1 Na, and corners with 1 Na and 6 P. Through its 4 O, P1 shares an edge with 1 Na, and corners with 3 Na, 3 Yb and 1 P (P–O–P 126°). Through its 4 O, P2 shares an edge with 1 Na, and corners with 2 Na, 3 Yb and 1 P (P–O–P 126°).", "The relaxed crystal is itself among the listed phases, one from the Materials Project, and the Materials Project or the COD lists a sample in its space group.", "The magnetic order is undecided, since the lowest states are too close to rank with confidence.", "The gap depends on the order: in r²SCAN and on the same k-points, another state, with opposed spins and no net moment, has a gap that is 0.06 eV wider.", "The band gap is direct, at a point near k = (0.21, 0.29, 0.07). Both edges of the gap belong to the minority spin. The conduction bands are as low at the zone-boundary point k = (0.5, 0.5, 0), to within 0.01 eV. Here k is in the reciprocal axes of the conventional cell.", "Its band edges weren't searched for again with spin–orbit coupling, so its gap with that may be too wide."]}, "run_times": {"relaxation_and_ground_state": ["The learned potential PET-MAD, first guess at the structure, which DFT may not use (44 atoms): 26 s on 4 vCPUs (AMD EPYC).", "Our DFT code, r²SCAN single point, 21 runs (spin-polarised): from 10 s (44 atoms, 18 k-points, light settings) to 2.2 min (44 atoms, 72 k-points) on 16 vCPUs (AMD EPYC), summing to 12 min.", "Our DFT code, r²SCAN single point (44 atoms, 18 k-points, light settings): 28 s on 4 vCPUs (AMD EPYC).", "Our DFT code, r²SCAN relaxation, 2 runs (44 atoms, spin-polarised): 36 s (12 k-points, 7 steps) and 1.9 min (36 k-points, 9 steps) on 16 vCPUs.", "Our DFT code, r²SCAN single point with band energies, 3 runs (44 atoms, spin-polarised): from 37 s (12 k-points, bands at 21 k-points) to 1.8 min (72 k-points, bands at 58 k-points) on 16 vCPUs (AMD EPYC), summing to 4.0 min.", "Our DFT code, r²SCAN+SOC single point with band energies (44 atoms, 12 k-points, bands at 21 k-points): 1.7 min on 16 vCPUs (AMD EPYC).", "Together these used 5.5 vCPU-hours."]}}